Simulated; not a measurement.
{"material": "amorphous Ga₀.₅Si₀.₅O₁.₅N₀.₁₇ on Si", "family": "amorphous insulators on silicon, germanium and other cubic channels", "design": {"channel": "Si", "host": "Si", "guest": "Ga", "share": 0.5, "nitrogen": 0.1}, "what": "one periodic stack of amorphous Ga₀.₅Si₀.₅O₁.₅N₀.₁₇ and Si(001), with two interfaces", "formula": "Ga25N9O90Si113", "method": "A stack is periodic, with two abrupt interfaces on Si(001), and has no native oxide, interlayer, hydrogen or fixed charge. The insulator has just enough extra anions to take the electrons of the faces' cut bonds. The insulator was melted and quenched between the faces by the learned potential PET-MAD, with every mass set to 25 u, under restraints that keep the channel whole, its back bonds free of anions, the anions apart and the film unpolarised. Then r²SCAN relaxed it for up to about eight steps at one k-point, with the channel's inner planes held, and lined up the two sides by the potentials at their atoms. The insulator's edges are medians over 6 cells of the glass alone, which PET-MAD quenched and r²SCAN relaxed. They are from PBE0 with 1/ε∞ of exact exchange, in one snapshot of PET-MAD's zero-point and 300 K vibrations. The channel's edges are HSE06's at r²SCAN's lattice, with the valence edge raised as spin–orbit coupling raises r²SCAN's. The code is our DFT code, but for the channel's lattice and spin–orbit shift and the glass's ε∞, which are VASP's.", "check_against_measurements": {"summary": "This method failed its check, against internal photoemission from one group on 12 channels and photoemission from seven groups on silicon. Between channels, a change in the insulator's conduction edge over the channel's valence edge was 0.68 eV off (root mean square), where 0.5 was allowed and predicting no change gives 0.70. A change of insulator was 0.69 eV off for electrons, against 0.64, and 0.87 for holes, against 0.92. Without silica, both were about twice as far off as predicting no change. Against internal photoemission, the conduction edges of insulators other than silica lay 0.5 eV too low on silicon, on average, and 0.5 eV too high on germanium. Barriers for holes were 0.7 eV too high on average, and Al₂O₃'s and HfO₂'s on silicon 0.9 to 2.3 eV too high. Nine of the alloy channels weren't compared, SiGe among them. The channel's gap, which the barrier for electrons subtracts, is unchecked, as are the density, the permittivity and the bonds.", "properties": {}}, "caveats": ["The potential feels no long-range field, and it sets where the ions near the interface end up, and so the interface's dipole. Melting eight pairs again in r²SCAN moved their mean barriers by up to 0.7 eV, and the standard errors leave that out.", "A stack has a gap if r²SCAN gives it over 0.3 eV at its one k-point. The others are averaged in, and the mean is unsound if they are the majority.", "By our own rule, a cell is partly crystallised if its cations' strongest Bragg peak is over half a perfect crystal's. Glassy ones have 0.15 to 0.4 of it, and some lie between.", "The hybrid's gaps of these glasses can miss those of real films by about 2 eV either way. Silica's is 9.9 eV against a measured 8.9 (Afanas'ev and Stesmans, 2000)."], "against_photoemission": "This very pair wasn't compared. In the check's Si₀.₆Hf₀.₄O₂ on Si, the insulator's conduction edge over the channel's valence edge is 0.28 eV above one group's measured value, and the barrier for holes is 1.22 eV above one group's measured value. In the check's SiO₂ on Si, the insulator's conduction edge over the channel's valence edge is 0.11 eV below the median of 3 series of measurements (whose values span 0.2 eV), and the barrier for holes is 1.13 eV above the median of 5 series of measurements (whose values span 0.5 eV). Nitrogen moves the valence edge, and this design may miss by another amount.", "this_stack": {"electron_barrier_ev": 0.353, "hole_barrier_ev": 4.884, "r2scan_gap_at_one_k_point_ev": 0.35}, "mean_of_all_stacks": {"electron_barrier_ev": 0.881, "hole_barrier_ev": 4.36, "percent_with_a_gap": 60.0}, "partly_crystallised": false, "strongest_bragg_peak_of_the_cations": 0.154, "mean_atom_of_the_channel_faces": {"bonds_to_insulator_anions": 2.062, "bonds_to_insulator_cations": 0.062, "bonds_along_the_face": 0.0, "share_with_under_four_bonds": 0.0}, "largest_force_left_ev_angstrom": 0.093, "quench_ps": 14.1, "structure_from_learned_potential": {"lattice_angstrom": [[10.88, 0.0, 0.0], [0.0, 10.88, 0.0], [0.0, 0.0, 32.559]], "sites_fractional": [["Si", 0.9935, 0.975, 0.4197], ["Si", 0.2675, 0.2735, 0.4136], ["Si", 0.0273, 0.5181, 0.4362], ["Si", 0.2474, 0.7119, 0.4213], ["Si", 0.5154, 0.0336, 0.4239], ["Si", 0.7246, 0.2378, 0.419], ["Si", 0.4743, 0.4788, 0.4144], ["Si", 0.7782, 0.7794, 0.4088], ["Si", 0.1145, 0.3834, 0.3785], ["Si", 0.3774, 0.1271, 0.3759], ["Si", 0.1375, 0.8671, 0.3799], ["Si", 0.3742, 0.6201, 0.3724], ["Si", 0.6249, 0.3753, 0.3752], ["Si", 0.8783, 0.1266, 0.3807], ["Si", 0.6187, 0.8869, 0.378], ["Si", 0.8874, 0.6196, 0.3761], ["Si", 0.9983, 0.2513, 0.3363], ["Si", 0.2522, 0.9975, 0.3358], ["Si", 0.0061, 0.7502, 0.3349], ["Si", 0.2436, 0.4967, 0.3336], ["Si", 0.5009, 0.2506, 0.3333], ["Si", 0.7515, 0.0051, 0.3356], ["Si", 0.5013, 0.7538, 0.3351], ["Si", 0.7531, 0.5027, 0.3349], ["Si", 0.125, 0.125, 0.2924], ["Si", 0.375, 0.375, 0.2924], ["Si", 0.125, 0.625, 0.2924], ["Si", 0.375, 0.875, 0.2924], ["Si", 0.625, 0.125, 0.2924], ["Si", 0.875, 0.375, 0.2924], ["Si", 0.625, 0.625, 0.2924], ["Si", 0.875, 0.875, 0.2924], ["Si", 0.0, 0.0, 0.2506], ["Si", 0.25, 0.25, 0.2506], ["Si", 0.0, 0.5, 0.2506], ["Si", 0.25, 0.75, 0.2506], ["Si", 0.5, 0.0, 0.2506], ["Si", 0.75, 0.25, 0.2506], ["Si", 0.5, 0.5, 0.2506], ["Si", 0.75, 0.75, 0.2506], ["Si", 0.125, 0.375, 0.2088], ["Si", 0.375, 0.125, 0.2088], ["Si", 0.125, 0.875, 0.2088], ["Si", 0.375, 0.625, 0.2088], ["Si", 0.625, 0.375, 0.2088], ["Si", 0.875, 0.125, 0.2088], ["Si", 0.625, 0.875, 0.2088], ["Si", 0.875, 0.625, 0.2088], ["Si", 0.0, 0.25, 0.1671], ["Si", 0.25, 0.0, 0.1671], ["Si", 0.0, 0.75, 0.1671], ["Si", 0.25, 0.5, 0.1671], ["Si", 0.5, 0.25, 0.1671], ["Si", 0.75, 0.0, 0.1671], ["Si", 0.5, 0.75, 0.1671], ["Si", 0.75, 0.5, 0.1671], ["Si", 0.125, 0.125, 0.1253], ["Si", 0.375, 0.375, 0.1253], ["Si", 0.125, 0.625, 0.1253], ["Si", 0.375, 0.875, 0.1253], ["Si", 0.625, 0.125, 0.1253], ["Si", 0.875, 0.375, 0.1253], ["Si", 0.625, 0.625, 0.1253], ["Si", 0.875, 0.875, 0.1253], ["Si", 0.0023, 0.9986, 0.0836], ["Si", 0.2523, 0.2498, 0.0816], ["Si", 0.9999, 0.4985, 0.082], ["Si", 0.2451, 0.7551, 0.0863], ["Si", 0.4995, 0.0021, 0.0836], ["Si", 0.7503, 0.2515, 0.0833], ["Si", 0.5024, 0.4986, 0.0822], ["Si", 0.7532, 0.7434, 0.0818], ["Si", 0.131, 0.3778, 0.0391], ["Si", 0.3815, 0.1286, 0.0392], ["Si", 0.1256, 0.8739, 0.0416], ["Si", 0.37, 0.6331, 0.047], ["Si", 0.6309, 0.3754, 0.039], ["Si", 0.8816, 0.1267, 0.0429], ["Si", 0.6233, 0.8719, 0.0434], ["Si", 0.8739, 0.6157, 0.037], ["Si", 0.9835, 0.2706, 0.9998], ["Si", 0.2677, 0.984, 0.0009], ["Si", 0.0254, 0.725, 0.0], ["Si", 0.2418, 0.5294, 0.0013], ["Si", 0.5356, 0.2273, 0.997], ["Si", 0.7365, 0.0135, 0.0059], ["Si", 0.4697, 0.7743, 0.0043], ["Si", 0.7697, 0.469, 0.9913], ["O", 0.227, 0.2094, 0.4555], ["Si", 0.4131, 0.0067, 0.5168], ["Ga", 0.6224, 0.6525, 0.5499], ["O", 0.626, 0.1329, 0.8174], ["Ga", 0.1248, 0.5744, 0.6481], ["O", 0.1806, 0.2391, 0.6091], ["O", 0.4225, 0.0937, 0.9167], ["O", 0.344, 0.0109, 0.6098], ["Si", 0.0647, 0.9003, 0.5996], ["O", 0.7243, 0.5759, 0.5104], ["N", 0.9544, 0.3511, 0.8701], ["O", 0.562, 0.6069, 0.8042], ["O", 0.2655, 0.6044, 0.6815], ["O", 0.1066, 0.1187, 0.8837], ["Ga", 0.0539, 0.9569, 0.8645], ["Si", 0.5679, 0.6151, 0.7557], ["O", 0.4443, 0.0945, 0.7645], ["O", 0.4175, 0.7758, 0.6172], ["Si", 0.8338, 0.8446, 0.5549], ["O", 0.6611, 0.1833, 0.592], ["O", 0.8778, 0.7718, 0.5147], ["O", 0.7265, 0.3314, 0.8369], ["Si", 0.6671, 0.534, 0.635], ["O", 0.9021, 0.4384, 0.796], ["O", 0.4521, 0.3243, 0.7897], ["O", 0.6858, 0.8125, 0.5607], ["O", 0.7965, 0.959, 0.9605], ["O", 0.3184, 0.7637, 0.8356], ["Ga", 0.5672, 0.2922, 0.8298], ["N", 0.9324, 0.2402, 0.5999], ["Ga", 0.7336, 0.4002, 0.5035], ["O", 0.061, 0.9958, 0.5613], ["O", 0.0287, 0.2048, 0.5172], ["O", 0.971, 0.7905, 0.9591], ["N", 0.9336, 0.1154, 0.816], ["O", 0.3349, 0.4858, 0.9656], ["O", 0.1307, 0.6242, 0.9871], ["Ga", 0.6641, 0.3492, 0.7096], ["Si", 0.0624, 0.3247, 0.6048], ["Si", 0.4021, 0.6131, 0.4897], ["O", 0.4318, 0.6263, 0.7366], ["O", 0.6465, 0.5058, 0.7318], ["Ga", 0.3898, 0.6271, 0.6393], ["O", 0.2871, 0.2588, 0.7331], ["Si", 0.2835, 0.6077, 0.7326], ["Ga", 0.6994, 0.8837, 0.7569], ["O", 0.5343, 0.0777, 0.5413], ["Si", 0.7246, 0.9741, 0.669], ["O", 0.9152, 0.5335, 0.7241], ["O", 0.2971, 0.5161, 0.5065], ["O", 0.4498, 0.9934, 0.4692], ["O", 0.0075, 0.0373, 0.7351], ["O", 0.1713, 0.8729, 0.8921], ["Ga", 0.2418, 0.499, 0.556], ["N", 0.0843, 0.9242, 0.8087], ["Si", 0.9659, 0.9948, 0.7817], ["Si", 0.887, 0.7448, 0.6429], ["O", 0.1392, 0.617, 0.4356], ["N", 0.8751, 0.3596, 0.9752], ["O", 0.4235, 0.2653, 0.5779], ["O", 0.0686, 0.9748, 0.6426], ["O", 0.4706, 0.6586, 0.5306], ["O", 0.8772, 0.3887, 0.5309], ["Si", 0.4733, 0.9867, 0.8865], ["Ga", 0.6975, 0.6085, 0.9041], ["O", 0.0486, 0.4308, 0.6384], ["O", 0.5293, 0.5921, 0.8897], ["Si", 0.182, 0.3388, 0.7579], ["Ga", 0.9665, 0.01, 0.6836], ["O", 0.6201, 0.9872, 0.8895], ["O", 0.7573, 0.7544, 0.9199], ["O", 0.8132, 0.0992, 0.6627], ["O", 0.3701, 0.8798, 0.9886], ["O", 0.6234, 0.1338, 0.4358], ["Si", 0.5541, 0.2307, 0.5589], ["O", 0.0603, 0.411, 0.4727], ["O", 0.2579, 0.2607, 0.9237], ["O", 0.5302, 0.5515, 0.6541], ["O", 0.0454, 0.3329, 0.7387], ["O", 0.0992, 0.4006, 0.5568], ["O", 0.4899, 0.2913, 0.9529], ["O", 0.7089, 0.3866, 0.6526], ["Si", 0.4042, 0.2403, 0.9166], ["Si", 0.5178, 0.0315, 0.8022], ["Si", 0.9148, 0.402, 0.7476], ["O", 0.6579, 0.9737, 0.7118], ["Si", 0.3355, 0.8725, 0.5918], ["O", 0.4169, 0.8583, 0.9], ["O", 0.5747, 0.901, 0.7928], ["Ga", 0.6523, 0.0007, 0.5782], ["O", 0.786, 0.1801, 0.8997], ["Si", 0.8478, 0.4303, 0.8423], ["O", 0.0533, 0.9996, 0.465], ["Si", 0.4268, 0.2336, 0.7478], ["N", 0.771, 0.6419, 0.6532], ["O", 0.7738, 0.3239, 0.456], ["O", 0.1919, 0.8228, 0.5927], ["O", 0.3742, 0.3728, 0.426], ["N", 0.6394, 0.117, 0.9819], ["Ga", 0.7855, 0.2462, 0.6276], ["O", 0.4249, 0.0242, 0.8408], ["O", 0.0336, 0.2129, 0.9531], ["O", 0.2575, 0.5589, 0.6067], ["O", 0.7943, 0.5515, 0.8624], ["O", 0.5254, 0.2643, 0.7129], ["Si", 0.1548, 0.1526, 0.9297], ["O", 0.9132, 0.927, 0.8927], ["Ga", 0.1496, 0.1105, 0.4895], ["O", 0.2327, 0.481, 0.7516], ["O", 0.3333, 0.7231, 0.4636], ["O", 0.7222, 0.7286, 0.4529], ["Ga", 0.4201, 0.5992, 0.9348], ["O", 0.3139, 0.5183, 0.8389], ["Si", 0.8633, 0.8475, 0.9304], ["O", 0.6396, 0.9497, 0.6302], ["O", 0.8813, 0.877, 0.4267], ["O", 0.9223, 0.5851, 0.4661], ["Ga", 0.8955, 0.3041, 0.9206], ["O", 0.8122, 0.9997, 0.5527], ["O", 0.3913, 0.8849, 0.5441], ["Ga", 0.2995, 0.1523, 0.5856], ["O", 0.7034, 0.5089, 0.9495], ["O", 0.2013, 0.0459, 0.9603], ["Ga", 0.7894, 0.1576, 0.8413], ["N", 0.1809, 0.2887, 0.8077], ["O", 0.6739, 0.7193, 0.7412], ["Ga", 0.6933, 0.0735, 0.9294], ["Ga", 0.3143, 0.3608, 0.8311], ["O", 0.5197, 0.6951, 0.9665], ["O", 0.5001, 0.5436, 0.4595], ["O", 0.6627, 0.5338, 0.5863], ["Ga", 0.9468, 0.1167, 0.5608], ["O", 0.2902, 0.093, 0.526], ["O", 0.0199, 0.6987, 0.6589], ["Si", 0.2889, 0.7922, 0.8862], ["Si", 0.8168, 0.6675, 0.4848], ["Ga", 0.4386, 0.6217, 0.8414], ["O", 0.8453, 0.8707, 0.6729], ["O", 0.8079, 0.3077, 0.7327], ["Ga", 0.1964, 0.807, 0.7976], ["N", 0.9251, 0.8134, 0.5963], ["O", 0.4413, 0.2985, 0.8708], ["O", 0.6018, 0.324, 0.5258], ["O", 0.849, 0.9034, 0.7776], ["Si", 0.0101, 0.3569, 0.515], ["Ga", 0.7783, 0.6127, 0.7106], ["O", 0.2135, 0.7244, 0.751], ["O", 0.2869, 0.6649, 0.9096], ["Ga", 0.047, 0.2337, 0.8383]]}, "structure_after_r2scan": {"lattice_angstrom": [[10.88, 0.0, 0.0], [0.0, 10.88, 0.0], [0.0, 0.0, 32.559]], "sites_fractional": [["Si", 0.9895, 0.974, 0.4185], ["Si", 0.2672, 0.2712, 0.4123], ["Si", 0.0186, 0.5179, 0.4311], ["Si", 0.2409, 0.7098, 0.4198], ["Si", 0.5142, 0.0323, 0.4221], ["Si", 0.7227, 0.2346, 0.4178], ["Si", 0.4708, 0.4777, 0.4133], ["Si", 0.7747, 0.7795, 0.4085], ["Si", 0.1138, 0.3811, 0.379], ["Si", 0.3763, 0.1255, 0.3753], ["Si", 0.1355, 0.8676, 0.3796], ["Si", 0.3715, 0.6198, 0.372], ["Si", 0.6245, 0.3759, 0.3753], ["Si", 0.8771, 0.1259, 0.3801], ["Si", 0.6161, 0.8851, 0.3778], ["Si", 0.8845, 0.6203, 0.3765], ["Si", 0.9982, 0.2508, 0.3359], ["Si", 0.251, 0.9965, 0.3352], ["Si", 0.0047, 0.7492, 0.3347], ["Si", 0.2419, 0.4947, 0.3333], ["Si", 0.5007, 0.2505, 0.3332], ["Si", 0.75, 0.0041, 0.3354], ["Si", 0.4997, 0.7525, 0.3346], ["Si", 0.7528, 0.5024, 0.3346], ["Si", 0.125, 0.125, 0.2924], ["Si", 0.375, 0.375, 0.2924], ["Si", 0.125, 0.625, 0.2924], ["Si", 0.375, 0.875, 0.2924], ["Si", 0.625, 0.125, 0.2924], ["Si", 0.875, 0.375, 0.2924], ["Si", 0.625, 0.625, 0.2924], ["Si", 0.875, 0.875, 0.2924], ["Si", 0.0, 0.0, 0.2506], ["Si", 0.25, 0.25, 0.2506], ["Si", 0.0, 0.5, 0.2506], ["Si", 0.25, 0.75, 0.2506], ["Si", 0.5, 0.0, 0.2506], ["Si", 0.75, 0.25, 0.2506], ["Si", 0.5, 0.5, 0.2506], ["Si", 0.75, 0.75, 0.2506], ["Si", 0.125, 0.375, 0.2088], ["Si", 0.375, 0.125, 0.2088], ["Si", 0.125, 0.875, 0.2088], ["Si", 0.375, 0.625, 0.2088], ["Si", 0.625, 0.375, 0.2088], ["Si", 0.875, 0.125, 0.2088], ["Si", 0.625, 0.875, 0.2088], ["Si", 0.875, 0.625, 0.2088], ["Si", 0.0, 0.25, 0.1671], ["Si", 0.25, 0.0, 0.1671], ["Si", 0.0, 0.75, 0.1671], ["Si", 0.25, 0.5, 0.1671], ["Si", 0.5, 0.25, 0.1671], ["Si", 0.75, 0.0, 0.1671], ["Si", 0.5, 0.75, 0.1671], ["Si", 0.75, 0.5, 0.1671], ["Si", 0.125, 0.125, 0.1253], ["Si", 0.375, 0.375, 0.1253], ["Si", 0.125, 0.625, 0.1253], ["Si", 0.375, 0.875, 0.1253], ["Si", 0.625, 0.125, 0.1253], ["Si", 0.875, 0.375, 0.1253], ["Si", 0.625, 0.625, 0.1253], ["Si", 0.875, 0.875, 0.1253], ["Si", 0.0019, 0.9983, 0.0838], ["Si", 0.2513, 0.2505, 0.0817], ["Si", 0.0002, 0.498, 0.0818], ["Si", 0.2458, 0.7543, 0.0859], ["Si", 0.4988, 0.002, 0.0836], ["Si", 0.7501, 0.2514, 0.0833], ["Si", 0.5017, 0.4991, 0.0825], ["Si", 0.7533, 0.7436, 0.0819], ["Si", 0.1308, 0.3775, 0.0381], ["Si", 0.3786, 0.1285, 0.039], ["Si", 0.1237, 0.8738, 0.0414], ["Si", 0.3703, 0.6316, 0.046], ["Si", 0.6292, 0.3757, 0.039], ["Si", 0.8802, 0.1247, 0.0428], ["Si", 0.6224, 0.8709, 0.0433], ["Si", 0.8739, 0.6157, 0.0368], ["Si", 0.9821, 0.2672, 0.0], ["Si", 0.2666, 0.982, 0.0011], ["Si", 0.0243, 0.726, 0.9999], ["Si", 0.2389, 0.5321, 0.0002], ["Si", 0.5318, 0.2278, 0.9979], ["Si", 0.7326, 0.0149, 0.0062], ["Si", 0.4689, 0.7748, 0.0039], ["Si", 0.7706, 0.4677, 0.9924], ["O", 0.2286, 0.2093, 0.4552], ["Si", 0.4078, 0.0041, 0.515], ["Ga", 0.6169, 0.6486, 0.5484], ["O", 0.6188, 0.1351, 0.8188], ["Ga", 0.1201, 0.5712, 0.648], ["O", 0.1755, 0.24, 0.6049], ["O", 0.4209, 0.1009, 0.9167], ["O", 0.3347, 0.0065, 0.6085], ["Si", 0.0577, 0.8966, 0.5993], ["O", 0.7187, 0.5717, 0.5095], ["N", 0.9475, 0.3415, 0.8703], ["O", 0.556, 0.6097, 0.8054], ["O", 0.2603, 0.6054, 0.6808], ["O", 0.1067, 0.1091, 0.8834], ["Ga", 0.05, 0.9466, 0.8654], ["Si", 0.5603, 0.6142, 0.7571], ["O", 0.4404, 0.0931, 0.7644], ["O", 0.4099, 0.7711, 0.6149], ["Si", 0.829, 0.8403, 0.5541], ["O", 0.6573, 0.1779, 0.5913], ["O", 0.873, 0.7655, 0.5146], ["O", 0.7209, 0.333, 0.8366], ["Si", 0.6605, 0.5313, 0.6345], ["O", 0.8998, 0.4319, 0.796], ["O", 0.448, 0.321, 0.7903], ["O", 0.6806, 0.8093, 0.56], ["O", 0.7893, 0.9578, 0.9604], ["O", 0.3146, 0.7744, 0.8315], ["Ga", 0.5606, 0.2947, 0.8316], ["N", 0.9272, 0.2369, 0.5992], ["Ga", 0.7281, 0.3964, 0.502], ["O", 0.0541, 0.993, 0.5614], ["O", 0.0248, 0.2042, 0.5165], ["O", 0.9659, 0.7909, 0.9592], ["N", 0.9247, 0.1175, 0.8145], ["O", 0.3267, 0.4907, 0.9623], ["O", 0.1312, 0.629, 0.9845], ["Ga", 0.6567, 0.3489, 0.7098], ["Si", 0.0558, 0.3241, 0.6026], ["Si", 0.396, 0.6127, 0.4884], ["O", 0.4256, 0.6234, 0.7365], ["O", 0.6387, 0.5049, 0.7324], ["Ga", 0.3827, 0.6242, 0.6382], ["O", 0.2813, 0.2561, 0.7341], ["Si", 0.2775, 0.6064, 0.7323], ["Ga", 0.6911, 0.8828, 0.7572], ["O", 0.53, 0.0725, 0.5405], ["Si", 0.7196, 0.9701, 0.6684], ["O", 0.9067, 0.5298, 0.7241], ["O", 0.2898, 0.5169, 0.5057], ["O", 0.4478, 0.9911, 0.4679], ["O", 0.0012, 0.0343, 0.7348], ["O", 0.1536, 0.8406, 0.8911], ["Ga", 0.2316, 0.5, 0.5546], ["N", 0.0753, 0.9237, 0.8085], ["Si", 0.9576, 0.9952, 0.7818], ["Si", 0.8803, 0.7406, 0.6427], ["O", 0.1318, 0.618, 0.4347], ["N", 0.8751, 0.3578, 0.9757], ["O", 0.4202, 0.2592, 0.5777], ["O", 0.0616, 0.9695, 0.6426], ["O", 0.4647, 0.6565, 0.5297], ["O", 0.8702, 0.3838, 0.5303], ["Si", 0.4639, 0.9906, 0.8869], ["Ga", 0.7029, 0.6042, 0.9046], ["O", 0.0432, 0.4292, 0.6367], ["O", 0.5377, 0.5743, 0.8898], ["Si", 0.1746, 0.3373, 0.7577], ["Ga", 0.9608, 0.0086, 0.6833], ["O", 0.6104, 0.9832, 0.8895], ["O", 0.755, 0.7543, 0.9181], ["O", 0.8083, 0.0954, 0.6621], ["O", 0.3688, 0.8788, 0.9877], ["O", 0.6215, 0.1316, 0.4354], ["Si", 0.5503, 0.2252, 0.5583], ["O", 0.0525, 0.4082, 0.4702], ["O", 0.2494, 0.2597, 0.9236], ["O", 0.5223, 0.547, 0.6526], ["O", 0.0387, 0.3279, 0.7379], ["O", 0.0891, 0.4032, 0.5552], ["O", 0.4831, 0.2956, 0.9542], ["O", 0.7018, 0.3839, 0.6522], ["Si", 0.3969, 0.2463, 0.918], ["Si", 0.5119, 0.0335, 0.8031], ["Si", 0.909, 0.3979, 0.7475], ["O", 0.6526, 0.9704, 0.7113], ["Si", 0.3275, 0.8689, 0.5901], ["O", 0.3972, 0.8678, 0.9005], ["O", 0.5693, 0.9034, 0.7937], ["Ga", 0.648, 0.9948, 0.5768], ["O", 0.776, 0.1787, 0.8998], ["Si", 0.8461, 0.4267, 0.8424], ["O", 0.047, 0.0009, 0.4642], ["Si", 0.4215, 0.2327, 0.7485], ["N", 0.7637, 0.6384, 0.6537], ["O", 0.7728, 0.3163, 0.456], ["O", 0.184, 0.8184, 0.5917], ["O", 0.3729, 0.3709, 0.4253], ["N", 0.6349, 0.1176, 0.9819], ["Ga", 0.7804, 0.243, 0.6268], ["O", 0.4164, 0.0286, 0.841], ["O", 0.0282, 0.2054, 0.9528], ["O", 0.2505, 0.5557, 0.6058], ["O", 0.8001, 0.5509, 0.8623], ["O", 0.518, 0.2648, 0.713], ["Si", 0.1503, 0.1474, 0.9298], ["O", 0.9074, 0.9297, 0.8931], ["Ga", 0.1454, 0.1116, 0.4873], ["O", 0.2211, 0.4786, 0.7481], ["O", 0.3266, 0.7223, 0.4627], ["O", 0.7182, 0.7269, 0.4524], ["Ga", 0.4292, 0.5943, 0.9349], ["O", 0.3152, 0.5213, 0.8263], ["Si", 0.8584, 0.8482, 0.9308], ["O", 0.6371, 0.9462, 0.6291], ["O", 0.8778, 0.8762, 0.4267], ["O", 0.9169, 0.5799, 0.4653], ["Ga", 0.8893, 0.2998, 0.9217], ["O", 0.8079, 0.9956, 0.5516], ["O", 0.3828, 0.8826, 0.5424], ["Ga", 0.2943, 0.1481, 0.5836], ["O", 0.7051, 0.5067, 0.95], ["O", 0.2013, 0.0398, 0.9589], ["Ga", 0.7839, 0.1591, 0.8422], ["N", 0.173, 0.2905, 0.8079], ["O", 0.6649, 0.7187, 0.7412], ["Ga", 0.684, 0.0706, 0.9295], ["Ga", 0.3066, 0.3631, 0.8311], ["O", 0.5192, 0.7013, 0.9643], ["O", 0.4948, 0.5421, 0.459], ["O", 0.6588, 0.5331, 0.5859], ["Ga", 0.942, 0.1152, 0.5591], ["O", 0.2865, 0.0919, 0.5247], ["O", 0.013, 0.6937, 0.6586], ["Si", 0.2849, 0.788, 0.8818], ["Si", 0.8124, 0.6626, 0.4837], ["Ga", 0.4341, 0.6166, 0.8454], ["O", 0.8399, 0.8668, 0.6727], ["O", 0.8012, 0.3057, 0.7319], ["Ga", 0.1893, 0.8102, 0.7955], ["N", 0.9184, 0.8091, 0.596], ["O", 0.432, 0.3067, 0.8718], ["O", 0.5982, 0.3193, 0.5255], ["O", 0.8417, 0.9031, 0.7767], ["Si", 0.0024, 0.3563, 0.5123], ["Ga", 0.7704, 0.6115, 0.7113], ["O", 0.2063, 0.7237, 0.7497], ["O", 0.316, 0.6508, 0.8966], ["Ga", 0.0424, 0.2274, 0.8386]]}, "definitions": "The barrier for holes is the channel's valence edge less the insulator's, and that for electrons is the insulator's conduction edge less the channel's. By our own rule, the glass's valence edge passes over one filled level for every 20 anions, which in oxides usually puts it 0.2 to 0.7 eV under the highest, and with nitrogen can put it further. Its conduction edge passes over up to as many empty levels that are spread over fewer than ten atoms.", "run_times": ["r²SCAN and HSE06 on the channel's crystal in our DFT code (8 atoms): 26 s on 16 vCPUs (Intel Xeon).", "melt, quench and vibrations of the glass with PET-MAD, 6 runs (123 atoms): 1,172 to 3,433 s each on 4 vCPUs (AMD EPYC, Intel Xeon).", "r²SCAN relaxation of the glass in our DFT code, 6 runs (123 atoms): 211 to 495 s each on 16 vCPUs (AMD EPYC, Intel Xeon).", "levels of the glass in our DFT code, once with HSE06 and twice with dielectric-dependent PBE0, 6 runs (123 atoms): 395 to 811 s each on 16 vCPUs (AMD EPYC, Intel Xeon).", "melt and quench of the insulator on the channel with PET-MAD, 10 runs (237 atoms): 650 to 1,381 s each on 16 vCPUs (AMD EPYC, Intel Xeon).", "r²SCAN relaxation of the stack in our DFT code, 10 runs (237 atoms): 126 to 229 s each on 16 vCPUs (AMD EPYC, Intel Xeon)."]}